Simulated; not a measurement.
{"formula": "MnBr2", "space_group": "P-3m1", "property": "relaxed structure and ground state", "method": {"name": "BLYP", "program": "dft", "in_general": "The crystal is relaxed with density functional theory in a plane-wave PAW code, using BLYP, a GGA functional, with spin. DFT starts from a learned potential's guess (PET-MAD or PET-OMat) where that lies near the starting structure, and from the starting structure too where the guess goes far. A few collinear magnetic orders are tried wherever a moment survives, and the relaxation keeps the starting symmetry unless such an order lowers it. All this is at 0 K, for perfectly ordered crystals, without zero-point energy, spin–orbit coupling, a Hubbard U or long-range dispersion forces."}, "caution": "Some of these results are doubtful; see the notes after them.", "structure": {"cell": {"a": 3.979, "c": 11.332}, "sites": [["Mn", "1a", 0, 0, 0], ["Br", "2d", "1/3", "2/3", 0.1332]], "relaxed_in": "BLYP", "starting_structure": "a calculated one from the Materials Project", "before_relaxation": {"space_group": "P-3m1", "cell": {"a": 3.871, "c": 6.483}, "sites": [["Mn", "1a", 0, 0, 0], ["Br", "2d", "1/3", "2/3", 0.2321]]}}, "values": {"volume_Å3_per_atom": 51.8, "density_g_per_cm3": 2.29, "formation_energy_eV_per_atom": -0.864, "band_gap_eV": 1.96, "least_direct_gap_eV": 1.96, "magnetic_order": "antiferromagnetic", "net_spin_moment_μB_per_formula_unit": 0.0, "largest_atomic_spin_moment_μB": 4.42}, "notes_on_the_results": {"notes": ["Relaxed MnBr₂: space group P-3m1, 3 atoms in the primitive cell, 51.80 Å³ per atom, 2.29 g/cm³", "Neighbours: Mn has 6 Br at 2.75 Å [MnBr₆ octahedron]. Br has 3 Mn at 2.75 Å. The shortest Mn–Mn distance is 3.98 Å.", "The strongest bonds, judged by their lengths, form layers.", "DFT ends in this structure both from the starting structure and from a learned potential's guess.", "Formation energy: −0.864 eV per atom, from α-Mn (space group I-43m, taken as ferrimagnetic, unlike the real metal) and solid Br₂ (space group Cmce).", "Magnetism: antiferromagnetic, with no net moment. Spins are opposed in 2/3 of the Mn–Mn pairs at 3.98 Å. The moments within atomic spheres, whose radii are about 0.4 of each atom's shortest bond and so grow with it, are Mn ±4.42, Br ±0.03 μB.", "This is the lowest state found from nine collinear starts. On the structure relaxed from parallel spins, rougher runs with fewer k-points give the states these energies in meV per Mn, by the share of Mn–Mn pairs that are opposed: this order (2/3 at 3.99 Å, 1/3 at 6.91 Å and all at 11.26 Å), −15.5; 2/3 at 3.99 Å, 2/3 at 6.91 Å and none at 11.26 Å, −13.8; 2/3 at 3.99 Å, 2/3 at 6.91 Å and all at 11.26 Å, −13.8; none at 3.99 Å, none at 6.91 Å and all at 11.26 Å, 0.0; parallel, 0. With each relaxed and with the full k-points, this state lies 16.0 meV per Mn below parallel spins.", "By our own fit to the orders' energies, the Mn–Mn pairs at 3.99 Å favour opposed spins, yet this order has 1/3 of them parallel. So a non-collinear order, which this search leaves out, is likely to be lower.", "This order strains the crystal by up to 0.2% and shifts atoms by up to 0.02 Å, which is averaged out in the structure above.", "Band gap (BLYP): 1.96 eV, direct. That is in the zone of the magnetic cell, which is 4 times as large as the crystal's primitive cell and folds its bands."], "on_the_method": {"caveats": ["Its layers, chains or molecules are all but unbound in this functional, so its volume probably depends on where the relaxation stopped."]}}, "run_times": {"this_calculation": ["BLYP single point, 13 runs (spin-polarised): from 3 s (6 atoms, 144 k-points, light settings) to 8 s (12 atoms, 24 k-points, cell with vacuum, light settings) on 4 vCPUs, summing to 58 s.", "BLYP relaxation, 8 runs (3 atoms, spin-polarised): from 4 s (75 k-points, 2 steps) to 29 s (144 k-points, 29 steps) on 4 vCPUs, summing to 83 s.", "BLYP relaxation, 2 runs (spin-polarised, cell with vacuum): 23 s (12 atoms, 144 k-points, 5 steps) and 73 s (6 atoms, 288 k-points, 15 steps) on 16 vCPUs (Intel Xeon).", "BLYP single point with band energies, 2 runs (12 atoms, 144 k-points, spin-polarised, cell with vacuum): 14 s (bands at 34 k-points) and 24 s (bands at 49 k-points) on 16 vCPUs.", "Together these used 45 vCPU-minutes."]}}